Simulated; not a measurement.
{"formula": "Pd12SnBi3", "space_group": "P4/mmm", "property": "electric field gradients and quadrupole couplings", "method": {"name": "r²SCAN", "program": "dft", "known_error": "In our tests on 74 crystals, 83 quadrupole couplings of various elements lay typically 10% from the measured ones, and within 25% four times in five, though small ones can be far off."}, "notes": ["Spin–orbit coupling is left out, which can move the gradients at and beside Sn and Bi. In our tests it moved some heavy elements' by next to nothing, and Bi's in Bi₂Se₃ by over half."], "caution": "Some of these results are doubtful; see the notes after them.", "values": {"sites": null}, "structure": {"cell": {"a": 4.08, "c": 16.282}, "sites": [["Pd", "1a", 0, 0, 0], ["Pd", "1b", 0, 0, 0.5], ["Pd", "2g", 0, 0, 0.2471], ["Pd", "4i", 0, 0.5, 0.1188], ["Pd", "4i", 0, 0.5, 0.3734], ["Sn", "1c", 0.5, 0.5, 0], ["Bi", "1d", 0.5, 0.5, 0.5], ["Bi", "2h", 0.5, 0.5, 0.2461]], "relaxed_in": "r²SCAN", "starting_structure": "a calculated one from the Alexandria database"}, "ground_state": {"method": "r²SCAN", "program": "dft", "energy_above_hull_meV_per_atom": 21, "magnetic_order": "none"}, "notes_on_the_results": {"notes": ["The gradients are for atoms at rest. Vzz is the tensor's principal value of largest size, in 10²¹ V/m², and η its asymmetry. C_Q is the size of eQVzz/h, for ²⁰⁹Bi, which has spin 9/2 and Q = −422 mb (arXiv:2503.19488). A site's number counts its element's sites in the structure's order. None is given as a value, since a gradient at Bi didn't settle.", "The gradient at Bi1 didn't settle, since its Vzz of about +1.45 changes by 0.99 on a coarser mesh of k-points.", "At Bi2, Vzz = +4.39 along c and η = 0, so ²⁰⁹Bi has C_Q = 44.7 MHz and its highest NQR line at 7.46 MHz. A coarser mesh of k-points changes it by 11%.", "By Löwdin's projections, Bi2's p orbital along the axis of Vzz holds 1.00 electrons, and the two across it 1.02 each on average. These counts move charge from anions to cations, so they compare only between sites with like neighbours, and to about 0.03 electron. In our tests an imbalance of under 0.2 electron followed the gradient poorly.", "Vzz at other sites: Pd1 −6.69, Pd2 −8.02, Pd3 −8.09, Pd4 −7.90, Pd5 −8.01, Sn −1.97.", "At another element's site that isn't called unsure, a coarser mesh of k-points may change the gradient by up to a quarter, or by 0.04 × 10²¹ V/m² where it is small."]}, "run_times": {"this_property": ["r²SCAN single point with electric field gradients (16 atoms, 676 k-points, 800 eV cutoff): 38 s on 16 vCPUs (Intel Xeon).", "r²SCAN single point with electric field gradients (16 atoms, 324 k-points, 800 eV cutoff): 85 s on 4 vCPUs (AMD EPYC).", "r²SCAN single point (16 atoms, 768 k-points): 41 s on 16 vCPUs (Intel Xeon).", "Together these used 27 vCPU-minutes."]}}